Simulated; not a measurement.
{"formula": "Ba2PtAuAl4", "space_group": "Amm2", "property": "Bader charges", "method": {"name": "r²SCAN, with Bader's analysis of the density", "program": "our DFT code", "known_error": "In our tests on over 100 crystals, our DFT code's and VASP's mean charges of an element differed by 0.01 e in the median, and by about 0.3 e at most, in perchlorates, where our DFT code's match a calculation with all the electrons."}, "notes": ["Sites are numbered by element in the order of the structure's list, and are given only where an element's atoms differ by 0.05 e or more.", "A Bader charge is not an oxidation state: in a salt it's usually smaller, and in an alloy it also counts how the atoms share the space.", "Our own script averages the atoms' charges, and gives any maximum of the density on a bond between two like atoms of a non-metal or metalloid to those atoms.", "Electrons between the atoms, as in an electride, count as an atom's unless the density has a maximum there.", "The values leave out spin–orbit coupling."], "structure": {"cell": {"a": 7.402, "b": 4.292, "c": 12.562}, "sites": [["Ba", "2a", 0, 0, 0], ["Ba", "2b", 0.5, 0, 0.0874], ["Pt", "2a", 0, 0, 0.2648], ["Au", "2b", 0.5, 0, 0.8178], ["Al", "4c", 0.1815, 0, 0.7302], ["Al", "4c", 0.3061, 0, 0.3564]], "relaxed_in": "r²SCAN", "starting_structure": "a calculated one from the Open Quantum Materials Database"}, "values": {"mean_charges_e": {"Ba": 1.19, "Pt": -3.78, "Au": -3.14, "Al": 1.13}, "charges_of_unlike_sites_e": {"Al1": 1.2, "Al2": 1.07}, "mean_basin_volumes_Å3": {"Ba": 29.3, "Pt": 39.4, "Au": 37.4, "Al": 16.0}}, "ground_state": {"method": "r²SCAN", "program": "our DFT code", "energy_above_hull_meV_per_atom": 16, "magnetic_order": "none"}, "run_times": {"this_property": ["Our DFT code, r²SCAN single point with Bader charges (8 atoms, 480 k-points): 35 s on 4 vCPUs (AMD EPYC)."]}}